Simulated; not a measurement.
{"conductor": "W (bcc)", "boundary": "Σ85 (11 7 0)[001] symmetric tilt boundary", "disorientation_deg": 25.1, "series": ["The resistance of grain boundaries in W (bcc): symmetric tilt about [001]", "The resistance of the Σ85 (11 7 0)[001] symmetric tilt boundary in cubic conductors"], "method": "Landauer transmission at zero bias between two semi-infinite perfect crystals, from plane-wave PAW DFT in our DFT code, in r²SCAN, PBEsol, LAK (the meta-GGA of Lebeda, Aschebrock and Kümmel) and PBEsol+SOC (with spin–orbit coupling), all on one structure. The junction's potential comes from a slab of 215 atoms, with about 15 Å or more of each crystal, k-points that span 38 Å or more, a Gaussian smearing of 0.1 eV and no search for lower electronic states. Each crystal's potential comes from a bulk run of its own. The plane waves fade out smoothly around 330 eV in r²SCAN, 330 eV in PBEsol, 570 eV in LAK and 330 eV in PBEsol+SOC. The conductance per area, G, is averaged over the electrons' energies at 300 K, with the atoms at rest, and is summed over 1,245 inequivalent k-points in r²SCAN, which the program refined. With G₁ and G₂ the perfect crystals' ballistic conductances, the specific resistance is 1/G − (1/G₁ + 1/G₂)/2, a formula that takes the arriving electrons' directions to be randomised. 1 fΩ m² is 10⁻¹⁵ Ω m². In r²SCAN, PBEsol, LAK and PBEsol+SOC we left out the program's second self-consistent run, at 300 K and on refined k-points.", "structure_found_by": "The clean boundary is flat, ordered and at 0 K. 1,624 trials on interatomic potentials, ranked by the learned potential PET-MAD, proposed its forms. r²SCAN relaxed the best in a periodic bicrystal, whose boundaries are about 17 Å apart, and this is the lowest that ended soundly, or the simplest that ties with it. It was then set between two perfect crystals at r²SCAN's lattice, which were held at the offset of that bicrystal's grains, and r²SCAN relaxed the 22 Å between them again, in a slab with about 7 Å or more of each.", "tests": "On 15 ordered grain boundaries in 11 conductors, 25 Å of each crystal in the slab changed the resistance by at most 0.5%. Relaxing a region about 10 Å thicker around each of those boundaries changed its resistance by at most 2%. As a second code, SIESTA with TBtrans repeated 200 of our smaller ordered boundaries in PBEsol, on the same structures and by the same formula. Of those, 95 had a guest, and 183 were drawn at random. It gave no result on 2 more. Our DFT code's whole resistance differed from SIESTA's by a median 1.3%, and by at most 20%.", "lab_check": "This method missed its lab check. As a share of what measured polycrystals show for each boundary crossed, which is itself uncertain by up to twofold, the median resistance of clean coincidence boundaries was about 90% in Al, 20% in Cu and 20% in Ni. Against less certain measurements it was about 50% in Au and 80% in Mo. Aluminium's coherent twin resisted 9 times as much as in its one measurement, in each of two programs. Earlier studies by this method missed too, as real boundaries in bulk metals resisted more than the calculated ones.", "doubts": ["Some of these results are doubtful; see the notes after them."], "results": {"r²SCAN": {"specific_resistance_fOhm_m2": 1.25, "conductance_per_fOhm_m2": 0.4086, "perfect_crystal's_ballistic_conductance_per_fOhm_m2": 0.834, "percent_of_channels_reflected": 51.0, "program's_estimate_of_the_k_sum's_error_in_the_conductance_percent": 0.9}, "PBEsol": {"specific_resistance_fOhm_m2": 1.13, "conductance_per_fOhm_m2": 0.4495, "perfect_crystal's_ballistic_conductance_per_fOhm_m2": 0.914, "percent_of_channels_reflected": 50.8, "program's_estimate_of_the_k_sum's_error_in_the_conductance_percent": 0.8}, "LAK": {"specific_resistance_fOhm_m2": 1.52, "conductance_per_fOhm_m2": 0.3458, "perfect_crystal's_ballistic_conductance_per_fOhm_m2": 0.731, "percent_of_channels_reflected": 52.7, "program's_estimate_of_the_k_sum's_error_in_the_conductance_percent": 0.8}, "PBEsol+SOC": {"specific_resistance_fOhm_m2": 1.38, "conductance_per_fOhm_m2": 0.3756, "perfect_crystal's_ballistic_conductance_per_fOhm_m2": 0.778, "percent_of_channels_reflected": 51.7, "program's_estimate_of_the_k_sum's_error_in_the_conductance_percent": 0.8}}, "range_across_methods_as_percent_of_their_mean": 29.7, "resistivity_that_one_such_boundary_across_a_line_every_10_nm_would_add_uOhm_cm": {"r²SCAN": 12.5, "PBEsol": 11.3, "LAK": 15.2, "PBEsol+SOC": 13.8}, "copper_calculated_likewise": {"boundary": "Σ5 (210)[001] symmetric tilt boundary", "specific_resistance_fOhm_m2": {"r²SCAN": 0.142, "PBEsol": 0.14, "LAK": 0.146}, "this_boundary's_over_that": {"r²SCAN": 8.8, "PBEsol": 8.1, "LAK": 10}}, "the_boundary": {"about": "In r²SCAN, for the clean boundary in the periodic bicrystal. A bond joins atoms within 3.83 Å. An atom is disturbed if its neighbours lie, as a root mean square, over a tenth of the shortest bond from their places in either grain.", "lattice_constants_A": [3.169, 3.169, 3.169], "energy_J_m2": 2.711, "excess_volume_A3_per_A2": 0.27, "repeat's_area_A2": 65.5, "the_boundary's_plane_is": "no mirror or glide plane", "disturbed_atoms_per_nm2": 32.1, "net_bonds_missing_per_nm2": 6.1, "shortest_distances_A": {"bicrystal": {"W–W": 2.47}, "bulk": {"W–W": 2.74}}}, "its_electrons": {"method": "r²SCAN", "percent_reflected_at_0.15_eV_below_the_Fermi_level_at_it_and_0.15_eV_above": [50, 51, 55], "least_and_most_Bader_charge_e": {"between_the_crystals": {"W": [-0.07, 0.1]}, "in_the_lower_crystal": {"W": 0.01}}}, "structure": {"repeat_in_the_plane_A": [[3.169, 0.0, 0.0], [1.5845, 20.6593, 0.0]], "lower_crystal": {"fills_the_heights_below_A": 5.36, "vectors_A": [[3.169, 0.0, 0.0], [-1.5845, 20.6593, 0.0], [1.5845, -9.2359, 0.243]], "atoms_A": [["W", 1.925, 14.948, 8.155]]}, "atoms_between_A": [["W", 1.923, 13.239, 5.472], ["W", 0.342, 4.016, 5.723], ["W", 3.508, 15.429, 5.955], ["W", 1.924, 6.199, 6.222], ["W", 1.926, 17.622, 6.443], ["W", 3.505, 8.378, 6.706], ["W", 3.511, 19.818, 6.933], ["W", 1.919, 10.556, 7.189], ["W", 0.344, 1.349, 7.426], ["W", 3.501, 12.737, 7.659], ["W", 1.93, 3.533, 7.924], ["W", 1.922, 14.936, 8.13], ["W", 3.514, 5.716, 8.424], ["W", 3.516, 17.136, 8.616], ["W", 1.924, 7.889, 8.916], ["W", 1.936, 19.335, 9.104], ["W", 3.495, 10.055, 9.393], ["W", 1.931, 0.866, 9.618], ["W", 1.905, 12.239, 9.845], ["W", 0.347, 3.056, 10.11], ["W", 3.496, 14.447, 10.283], ["W", 1.933, 5.229, 10.629], ["W", 1.935, 16.65, 10.786], ["W", 3.511, 7.409, 11.126], ["W", 3.529, 18.854, 11.27], ["W", 1.9, 9.57, 11.619], ["W", 0.343, 0.379, 11.793], ["W", 3.456, 11.731, 12.031], ["W", 1.927, 2.572, 12.294], ["W", 1.888, 13.969, 12.426], ["W", 0.39, 4.739, 12.835], ["W", 3.559, 16.159, 12.947], ["W", 1.977, 6.934, 13.307], ["W", 2.003, 18.387, 13.398], ["W", 3.444, 9.092, 13.932], ["W", 3.469, 20.546, 14.036], ["W", 1.784, 11.24, 14.259], ["W", 0.258, 2.07, 14.409], ["W", 3.38, 13.504, 14.486], ["W", 2.101, 4.287, 15.141], ["W", 2.097, 15.736, 15.217], ["W", 0.574, 6.474, 15.442], ["W", 3.753, 17.92, 15.469], ["W", 1.584, 20.241, 16.553], ["W", 1.584, 13.253, 16.553], ["W", 1.584, 1.837, 16.553], ["W", 1.584, 8.786, 16.553], ["W", 3.169, 11.025, 16.553], ["W", 2.585, 17.92, 17.636], ["W", 2.595, 6.474, 17.663], ["W", 4.241, 15.736, 17.889], ["W", 1.068, 4.287, 17.964], ["W", 2.958, 13.504, 18.62], ["W", 2.911, 2.07, 18.696], ["W", 1.385, 11.24, 18.846], ["W", 2.869, 20.546, 19.07], ["W", 2.894, 9.092, 19.174], ["W", 4.335, 18.387, 19.708], ["W", 1.192, 6.934, 19.798], ["W", 2.779, 16.159, 20.159], ["W", 2.779, 4.739, 20.271], ["W", 1.281, 13.969, 20.68], ["W", 1.242, 2.572, 20.812], ["W", 2.882, 11.731, 21.075], ["W", 2.826, 0.379, 21.312], ["W", 1.268, 9.57, 21.486], ["W", 2.809, 18.854, 21.836], ["W", 2.827, 7.409, 21.979], ["W", 4.403, 16.65, 22.32], ["W", 1.236, 5.229, 22.476], ["W", 2.842, 14.447, 22.823], ["W", 2.822, 3.056, 22.996], ["W", 1.264, 12.239, 23.261], ["W", 1.238, 0.866, 23.487], ["W", 2.843, 10.055, 23.713], ["W", 4.402, 19.335, 24.002], ["W", 1.245, 7.889, 24.19], ["W", 2.822, 17.136, 24.489], ["W", 2.824, 5.716, 24.681], ["W", 1.247, 14.936, 24.976], ["W", 1.239, 3.533, 25.182], ["W", 2.837, 12.737, 25.447], ["W", 2.825, 1.349, 25.68], ["W", 1.25, 10.556, 25.917], ["W", 2.827, 19.818, 26.173], ["W", 2.832, 8.378, 26.4], ["W", 4.412, 17.622, 26.663], ["W", 1.245, 6.199, 26.883], ["W", 2.83, 15.429, 27.151], ["W", 2.827, 4.016, 27.383], ["W", 1.246, 13.239, 27.634]], "upper_crystal": {"fills_the_heights_above_A": 27.746, "vectors_A": [[-3.169, 0.0, 0.0], [1.5845, -20.6593, 0.0], [-1.5845, 9.2359, 0.243]], "atoms_A": [["W", 2.828, 5.712, 24.708]]}}, "notes_on_the_results": {"doubts": ["In the transmission's longer slab r²SCAN leaves a force of 0.13 eV/Å on a relaxed atom."]}, "run_times": ["r²SCAN relaxation between two leads, in our DFT code (149 atoms): 21 s on one H100.", "r²SCAN transmission in our DFT code (215 atoms): 1,220 s on one H100.", "PBEsol transmission in our DFT code (215 atoms): 1,094 s on one H100.", "LAK transmission in our DFT code (215 atoms): 1,191 s on one H100.", "transmission in our DFT code, with no result as it passed its time limit: 7,204 s on one H100.", "PBEsol+SOC transmission in our DFT code, in which at least one calculation stopped for want of memory: 341 s on 32 vCPUs (AMD EPYC).", "PBEsol+SOC transmission in our DFT code (215 atoms): 7,904 s on one H100."]}